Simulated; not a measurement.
{"formula": "Zn2Mo3O8", "space_group": "P6_3mc", "property": "a U for most anions' p and metals' d shells, and the gap", "method": {"name": "ACBN0, starting from the crystal as relaxed in r²SCAN+U (U = 2.7 eV on Mo)", "program": "Octopus 16.4; Quantum ESPRESSO 7.5", "run_in": "PBEsol+U by ACBN0", "as_run": ["Octopus calculated a U, less its J, for each shell below, from its own orbitals and occupations by ACBN0, self-consistently in PBEsol, without spin or spin–orbit coupling and with no atom moved."], "by_quantity": ["band gap: PBEsol with ACBN0's U's"], "in_general": "ACBN0 gives most anions' p shells and most metals' filled or filling d shells a U, from their Hartree–Fock energy, self-consistently in PBEsol without spin–orbit coupling. Its orbitals aren't orthogonalised, which can change gaps by 1 eV. A magnet starts from its ground state's order, and its orbitals' states aren't searched. On 67 crystals, four magnetic, our tests missed measured gaps by 0.5 eV on average, and by up to 2.4. Octopus calculates the U's and the bands, and Quantum ESPRESSO checks the gap with the same U's. Our own scripts read the gaps from them."}, "notes": ["Octopus calculated a U, less its J, for each shell below, from its own orbitals and occupations by ACBN0, self-consistently in PBEsol, without spin or spin–orbit coupling and with no atom moved.", "The band edges were sought on the k-mesh, and at the ground state's own edges and nearest valleys."], "values": {"band_gap_by_ACBN0_in_eV": 1.83, "mean_U_of_the_most_electronegative_anion's_p_shell_by_ACBN0_in_eV": 4.4}, "structure": {"cell": {"a": 5.773, "c": 9.91}, "sites": [["Zn", "2b", "1/3", "2/3", 0], ["Zn", "2b", "1/3", "2/3", 0.4318], ["Mo", "6c", 0.1454, 0.8546, 0.6982], ["O", "2a", 0, 0, 0.0554], ["O", "2b", "1/3", "2/3", 0.8039], ["O", "6c", 0.1669, 0.8331, 0.3146], ["O", "6c", 0.4882, 0.5118, 0.5831]], "relaxed_in": "r²SCAN+U (U = 2.7 eV on Mo)", "starting_structure": "a measured one from the Crystallography Open Database"}, "notes_on_the_results": {"notes": ["Hubbard U: Mo 4d 0.94, Zn1 3d 3.32, Zn2 3d 3.42, O1 2p 3.90, O2 2p 4.53, O3 2p 4.44 and O4 2p 4.60 eV. No other shell gets one. A state counts towards a U by its share on that shell, so the U is smaller, often by half, where the shell's band mixes with another.", "Band gap: those U's give 1.83 eV (Quantum ESPRESSO, which checks it, gives 1.82 eV). It is indirect, and the least direct one is 1.86 eV. In plain PBEsol, on the same structure, the gap is 1.68 eV."]}, "run_times": {"this_calculation": ["Octopus, PBEsol ACBN0 self-consistent DFT+U ground state with a second run without U (26 atoms, 32 k-points, 34×34×58 real-space grid): 2.4 h on 32 vCPUs (Intel Xeon)."]}}